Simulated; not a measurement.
{"film": "TiSi2", "face": "C54-TiSi₂(131)", "precursor": "TiCl4", "co_reactants": ["Si3H8"], "about": "A calculated cycle of thermal atomic layer deposition (ALD), in growth on one face of the film itself, so it says nothing of nucleation on another material. Its values are calculated, and use a measurement only where they say so. The precursor and the process may never have been tried, and volatility wasn't calculated. * marks an adsorbed species, (g) a gas and (s) a solid. Formulas show which atoms are joined, and no multiple bonds.", "caveat": "In rev-vdW-DF2's tests of this slab with Cl, CO and an adatom, a finer k-mesh than the energies' moved an energy of adsorption by up to 0.01 eV (0.8%), a wider cell (where the site was the same) by 0.008 eV (0.5%), and more held layers by 0.01 eV (0.7%), where the percentages are of those energies' mean size. By rev-vdW-DF2's static energies this ending would take up more Si even at the film's Si-poor limit, so a lone fragment here binds to a face that would probably be partly covered. The film is taken to be this form of the crystal, though it may grow in another, or be amorphous.", "series": ["Thermal ALD on C54-TiSi₂(131) with Si3H8, in which the metal's precursor changes", "Thermal ALD on C54-TiSi₂(131) from TiCl4, in which the co-reactant changes", "Thermal ALD from TiCl4 and Si3H8, in which the film or its face changes"], "conditions": "TiCl4 at 10 Pa for 2 s, then Si3H8 at 100 Pa for 10 s, each followed by 5 s in vacuum.", "method": {"slab": "The slab was cut from the crystal at rev-vdW-DF2's lattice (a = 4.805, b = 8.267, c = 8.541 Å), and is 7.5 Å thick, with its lowest 50% of atoms held and Si and Ti outermost. In rev-vdW-DF2 its surface energy is 10% above that of the lowest face that was tried, (111), at chemical potentials midway between those of the film's equilibria with its two neighbouring solids.", "dft": "Plane-wave PAW DFT in our DFT code. Each adsorbed fragment and each step was calculated alone on a slab about 11 to 14 Å wide. Learned potentials proposed poses and paths, and rev-vdW-DF2 gave the structures and the adsorbates' harmonic vibrations. r²SCAN+rVV10, optB88-vdW and RPBE are single points on those. optB88-vdW is close kin to rev-vdW-DF2, so their agreement shows little. RPBE has no dispersion, and can leave a molecule unbound on those structures, which acts as a false barrier to its landing, so its kinetics means little for bulky precursors.", "network": "The steps were listed by rule: the loss of each ligand, the scissions of small fragments, chosen transfers of H and of ligands, and the ways to volatile products. A step outside that list may be faster. A metal complex or silane that any of our cycles doses is taken only in the pose in which it lands, even where a step makes it on the face. Some have a form that is lower by 0.2 to about 2 eV, so such a step can be far too slow.", "rates": "Harmonic transition-state theory, on the adsorbates' own modes less a saddle's lowest, with those under 50 cm⁻¹ raised to that, and ideal gases with their full entropy. There's no tunnelling, and equivalent paths count once. Diffusion and a molecule's landing in its adsorbed state are assumed to have no barrier. An atom joins or leaves a solid, with no barrier, as a bare adatom. On a flat face a lone one usually lies well above the solid, so the last ligand may leave more easily at a real step or island. A metal atom can also do so with one of the face's O, as at a kink, and in a further run with one halogen. Either can give etching, which may or may not be real. Where DFT's layers of a compound film's own elements, or of Al or Zn, gather into islands, atoms also pass straight between those and the solids, which can speed etching as well as growth, though a step's values are a lone adatom's. Other atoms first have to leave theirs.", "simulation": "Our own mean-field rate equations, with 15 sites a nm² and nothing fitted to measurements, ran from the clean face for up to 100 cycles. Residues can go on building up for thousands, so even a growth that isn't marked as still changing may later fall, or stop. By-products never return, one with a metal, Si or B but no C or H leaves no faster than its vapour pressure in that functional allows (where it isn't also a reactant, and the calculated solids and 100 Pa of O2 can make it up; RPBE's is often many powers of ten above the others', and can give false etching), and the face keeps its structure. In a cycle, residues stay on top and block the face, and a solid that their chemical potentials favour is only noted. The precursor was also run by itself, on the steps that all its cycles on this face share, and once more with its metal's carbides, nitrides, oxides and phosphides free to grow and one atomic layer of the film within reach. Any carbon of its own can also become graphite, with no barrier, in a third such run, and in no other. In those three its own O, and its N except on a nitride, are crowded as its other fragments are. No other solid has a surface of its own, so the model can miss the growth of an oxide that ends a real window. The cycles ended sooner only where they repeated exactly, or were very slow to integrate. Any others are marked as still changing if their deposit varied by over 5% plus 0.005 atoms a nm² in the last 30, unless they swing. A swing's mean can depend on the time steps. The metal and each calculated compound of the film's two elements can grow, with no barrier to nucleation or to mixing, though a bare metal atom reaches a compound only through its pure solid, and one atomic layer of the earlier film can react in each cycle, or in the whole of a reactant's run by itself. Many windows rest on that depth. Si or B that nothing takes up stays adsorbed, so its dose limits itself by assumption. Bare foreign adatoms that are under 1e-20 a site name no solid, unless the face also holds islands of them, or bare carbon chains.", "crowding": "A fragment's binding weakens as in DFT's layers of it, or of one with the same two or more atoms other than H, and steeply beyond the densest, which a small cell can make too sharp for a large ligand. Any other, and NH3, is raised by the layer's spreading pressure times its van der Waals footprint, and if it's volatile by at most its binding. Any attraction in DFT's layers is left out, unless single atoms gather into islands. A gas with a calculated vapour pressure counts as volatile above 1e-4 Pa, a sharp switch that can itself start or stop the growth. Only this cycle's own layers lend their curves, so another cycle on this face may crowd the same fragment differently. A molecule that may lie on top of the layer takes almost no room, so one that evaporates slowly can pile up past a layer. A metal complex's saddle is raised as its reactants are, and any other by the mean of its two sides. There are no hydrogen bonds between unlike species, so NH3 and H2O are hindered too much. In 5678 of our rev-vdW-DF2 calculations of a fragment or a saddle in a layer of another, made after this rule was chosen, the mean rise was 0.52 eV, and 0.80 eV by this rule, whose mean error was 0.50 eV (77% of the rises' mean size). 40% of those layers were of O, CO, Cl or F, and 75% on pure metals. A full layer can jam, since a step's products need their whole size in it, which can give a false lack of growth. Growth can be very sensitive to those sizes: making one residue 7% smaller cut one cycle's a hundredfold, and giving fragments that differ only in H their own sizes, in place of one, moved some onsets by over 200 K, in several functionals alike. The model also assumes that H crowds only H, that bare metal atoms crowd only each other, that a co-reactant's own O, N, halogen, Si, B, Al or Zn species crowd only each other (but for O beside a halide or oxide precursor), and that all the rest crowd each other. In DFT's layers those groups do crowd each other. The assumption stands in for a real layer's defects and for reactions on top of it, so the groups' amounts can add up to more than a real face holds. One further run has a single group."}, "checks_against_measurements": ["This model missed our pass mark against published processes (70% of each outcome right, and temperatures within 50 K, better than guessing their median and 75% in order). So did an earlier version, whose cases guided its changes. It ran at its own doses, on flat faces, and is fitted to no case, but wasn't built blind to any. Growth counted, self-limited or not, at any temperature that the paper tried, unless one foreign solid stayed favoured. The figures are rev-vdW-DF2's. Its new cases are too few for a pass. Of 6 processes that grew the metal, it grew it in 3, but all of those are just old cases with one more dose. In 6 that grew an oxide or a nitride, it grew no metal, but nothing else either. For 7 precursors, its temperatures of decomposition were a mean 219 K from the published ones (42% of the absolute temperature; +162 K with its sign), or 120 K (23%; +40 K) if their carbon can become graphite, against 85 K for guessing their median. Many of the published ones are only upper bounds, and one is disputed. On the old cases, which are no test of the changes, it grew the metal in 19 of the 24 that did (RPBE in 4, and rev-vdW-DF2 in 2 if every adsorbate crowds every other), and wrongly in 3 of the 11 that didn't. It was off by 78 K (16%; +58 K) in 18 lowest reported temperatures of growth, against 47 K for guessing, and by 267 K (50%; +255 K) in 8 of decomposition, or 126 K (24%; +37 K) with graphite, against 86 K. Temperatures outside 50 to 650 °C count as those ends, and without graphite 9 of the 15 precursors didn't decompose below 650 °C. Most of the processes that grew the metal burn the ligands of Ru, Rh or Ir, and none confirms the model's growth from a chloride, or of a silicide or an aluminide.", "The model also missed our pass mark on published processes for Co, Cu, Ni, Pt, W and four nitrides, with no silicide or aluminide among them. They were listed beforehand, but the model was then changed after runs on closely related cycles, and a few weren't calculated. In rev-vdW-DF2 it grew the metal in 13 of 15 that did (7 if every adsorbate crowds every other, and 4 in RPBE), though two of those were only a Cu precursor's own decomposition. The count stayed at 13 until more of nitrogen's steps were added, which made it 14, but that came after these results had been seen, so the gain is no test. It grew the metal in just 2 of 12 more that had been set aside as poorer tests. It grew a conducting nitride in 2 of 10 that did, and only from 450 °C. Of 28 that gave an oxide, another nitride or nothing, it wrongly grew the conductor in 11 (4 with that crowding), and nothing in 14. With O₂ or O₃ as the only co-reactant, all 12 processes of Co, Cu, Ni and W really gave oxides, but it gave the metal in 7. It was off by a mean 122 K (23% of the absolute temperature; +89 K with its sign) in 11 lowest reported temperatures of growth, most of all on the nitrides, against 79 K for guessing their median. In 11 temperatures of decomposition, many only bounds and none on Cu or Ni, it was off by 264 K (51%; +264 K), or 135 K (26%; +84 K) with graphite, against 66 K. Those figures count as 650 °C the 2 that didn't grow below that, and the 7 that didn't decompose (1 with graphite).", "Against the tabulated enthalpies of 26 whole reactions of 12 precursors (halides, carbonyls and RuO₄), for each molecule of precursor, the mean absolute error was 1.57 eV (47% of the mean size) in rev-vdW-DF2, 1.59 (47%) in r²SCAN+rVV10, 1.94 (57%) in optB88-vdW and 1.76 (52%) in RPBE. Every one was too far uphill in every method, so the methods' spread doesn't show this error. VASP repeated three of them in all but RPBE, and was a further 0.05 to 0.36 eV uphill (2% to 13% of the error). In rev-vdW-DF2, 93 differences between them of over 0.3 eV (5.1 on average) were 15% off, and 95% had the right sign. So rev-vdW-DF2 missed our pass mark (0.5 eV and 15%). For 3 that burn two precursors' ligands, the mean absolute error was 5.53 eV (8.9% of the mean size) in rev-vdW-DF2, 4.46 (7.1%) in r²SCAN+rVV10, 5.67 (9.1%) in optB88-vdW and 4.88 (7.8%) in RPBE. So rev-vdW-DF2 missed our pass mark (the same).", "Against 15 barriers of small molecules on Ru, Rh, Ir and NiAl, derived from measurements (three are those of functionals that match molecular beams, one of them RPBE), the mean absolute error was 0.41 eV (46% of the mean size) in rev-vdW-DF2, 0.50 (55%) in r²SCAN+rVV10, 0.35 (39%) in optB88-vdW and 0.16 (18%) in RPBE. On average rev-vdW-DF2 put the 7 from the gas 0.56 eV (77%) too low, the 5 splittings on the surface 0.29 eV (31%) too low and the 3 recombinations 0.28 eV (22%) too high. In rev-vdW-DF2, 29 differences between them of over 0.2 eV (0.87 on average) were 58% off, and 86% had the right sign. So rev-vdW-DF2 missed our pass mark (0.2 eV and 25%, with differences under 50% off and 85% right in sign). RPBE met it. Trends between faces are barely tested. No measured case had a halogen, a precursor or a large ligand, or was on Mo or a silicide.", "Against 9 binding energies of H, O and small molecules on Ru, Rh and Ir, derived from measurements, the mean absolute error was 0.33 eV (29% of the mean size) in rev-vdW-DF2, 0.49 (43%) in r²SCAN+rVV10, 0.33 (29%) in optB88-vdW and 0.29 (25%) in RPBE. In rev-vdW-DF2, all of them were too strong. RPBE's error is mostly that of NH₃ and two alkanes, which it binds too weakly or not at all. In rev-vdW-DF2, 7 differences between them of over 0.2 eV (0.61 on average) were 25% off, and 100% had the right sign. So rev-vdW-DF2 missed our pass mark (0.2 eV and 25%, with differences under 50% off and 85% right in sign). Trends between faces are barely tested. No measured case had a halogen, a precursor or a large ligand, or was on Mo or a compound."], "this_network": {"fragments": 31, "steps": {"with a saddle": 36, "with no saddle on their lowest proposed path": 2, "with an estimated top": 2, "dropped, since a fragment of theirs falls apart by itself": 2, "left out for want of a value": 1}, "layers": 7, "left_out": ["SiCl* + H* → HCl* + Si*"]}, "how_steps_are_given": "Each functional's list is the reaction energy and the barrier (electronic, in eV), and log10 of the rate constant per second at 200, 300 and 400 °C. All are for the bare face, and count from reactants that lie apart, so crowding changes them. A rate is the constant times each reactant's coverage, and a landing's is for one site at its dose's pressure. The bonds and the prefactor are rev-vdW-DF2's, and the prefactor goes with the electronic barrier at 300 °C. The lists of fastest steps rank only scissions, chosen transfers and desorption, and not additions or most other reverse steps, which may be faster.", "cycle": {"simulation": "rev-vdW-DF2's at 450 °C", "outcome": "self-limited growth", "its last cycle's balance for each Ti atom, to two figures, without traces but with side reactions, which an endless supply of gas can make huge": "56 TiCl4(g) + 9.9 Si3H8(g) → TiSi2(s) + 55 TiCl3(g) + 28 SiCl2(g) + 38 H2(g) + 3.8 HCl(g)", "doubt": "For its gases to leave at 450 °C, the model's crowding has to weaken their binding: TiCl3's by at least 1.6 eV. On a real face they may stay, or react in another way.", "route": "One closed route along that cycle's net flows, for one unit of TiSi2. Others run beside it, so its net reaction needn't be the balance.", "net": {"reaction": "TiCl4(g) + 4/3 Si3H8(g) → TiSi2(s) + 2 SiCl2(g) + 16/3 H2(g)", "electronic energy, and free energy at 200, 300 and 400 °C with each gas at 1 bar, in eV": {"rev-vdW-DF2": [2.11, -0.83, -1.38, -1.93], "r²SCAN+rVV10": [2.93, -0.01, -0.55, -1.1], "optB88-vdW": [2.61, -0.33, -0.88, -1.43], "RPBE": [2.67, -0.27, -0.82, -1.37]}, "agreement": "The functionals agree on the sign at 300 °C, where they differ by up to 0.83 eV, or 91% of its mean size.", "by_other_methods": {"about": "Enthalpy at 298 K, partly from measurement. The gases and the solid's free atoms are in each method, in Gaussians, with rev-vdW-DF2's vibrations. The atoms condense by their elements' measured enthalpies of sublimation (CRC Handbook, 2000), and a compound forms from its elements in rev-vdW-DF2. It has no spin–orbit coupling, whose lowering of a heavy atom would put deposition further downhill. No rate or simulation uses it. Against the tabulated enthalpies of 12 reductions of gaseous halides and oxides by H₂, the mean absolute error was 0.46 eV (20% of the mean size) in ωB97M-V, 0.55 (23%) in ωB97M(2) and 0.35 (15%) in CCSD(T). So ωB97M-V missed our pass mark (0.5 eV and 15%). On the 26 reactions by which the slabs' methods were checked, the mean absolute error was 0.72 eV (21% of the mean size) in ωB97M-V, 0.85 (25%) in ωB97M(2) and 0.32 (9.4%) in CCSD(T). On the 3 that burn ligands, the mean absolute error was 1.68 eV (2.7% of the mean size) in ωB97M-V, 1.68 (2.7%) in ωB97M(2) and 0.32 (2.1%) in CCSD(T) (on the 1 that gave a value). No scored case had Rh or Ir.", "enthalpy_at_25_°C_eV": {"CCSD(T)": 1.56, "ωB97M-V": 0.95, "ωB97M(2)": 1.52}}}, "doses": [{"dose": "TiCl4", "sum": "TiCl4(g) + 3 Cl* + 2 Si* → TiCl3* + 2 SiCl2(g)", "steps": [{"step": "TiCl4(g) → TiCl4*", "rev-vdW-DF2": [-3.29, 0.0, 3.8, 3.7, 3.7], "r²SCAN+rVV10": [-3.49, 0.0, 3.8, 3.7, 3.7], "optB88-vdW": [-3.26, 0.0, 3.8, 3.7, 3.7], "RPBE": [-1.53, 0.0, 3.8, 3.7, 3.7]}, {"step": "TiCl4* → TiCl3* + Cl*, with no saddle by assumption", "note": "Many starts of TiCl4* fell apart as they relaxed on the learned potential PET-MAD, so the simulation lets it split and rejoin with no saddle, beside any path that has one. DFT didn't test that.", "reaction_energy_eV": {"rev-vdW-DF2": -1.0, "r²SCAN+rVV10": -1.05, "optB88-vdW": -1.11, "RPBE": -1.45}}, {"step": "Cl* + Si* → SiCl*", "times": "2", "rev-vdW-DF2": [1.02, 1.03, 1.0, 3.0, 4.3], "r²SCAN+rVV10": [0.97, 0.98, 1.5, 3.3, 4.6], "optB88-vdW": [1.07, 1.07, 0.5, 2.6, 4.0], "RPBE": [0.91, 0.93, 2.1, 3.8, 5.1], "bonds_at_the_saddle": "Si–Cl 2.11 Å", "log10_prefactor": 12.0}, {"step": "SiCl* + Cl* → SiCl2*", "times": "2", "rev-vdW-DF2": [0.21, 0.23, 9.3, 9.7, 10.0], "r²SCAN+rVV10": [0.21, 0.23, 9.2, 9.7, 10.0], "optB88-vdW": [0.27, 0.27, 8.8, 9.3, 9.7], "RPBE": [0.42, 0.43, 7.2, 8.0, 8.5], "bonds_at_the_saddle": "Si–Cl 2.56 Å", "log10_prefactor": 11.7}, {"step": "SiCl2* → SiCl2(g)", "times": "2", "rev-vdW-DF2": [3.43, 3.43, -18.3, -12.2, -7.9], "r²SCAN+rVV10": [3.86, 3.86, -23.0, -16.0, -11.1], "optB88-vdW": [3.34, 3.34, -17.4, -11.4, -7.2], "RPBE": [2.53, 2.53, -8.8, -4.3, -1.1], "log10_prefactor": 18.0}]}, {"dose": "Si3H8", "sum": "TiCl3* + 4/3 Si3H8(g) → TiSi2(s) + 16/3 H2(g) + 3 Cl* + 2 Si*", "steps": [{"step": "Si3H8(g) → Si3H8*", "times": "4/3", "rev-vdW-DF2": [-2.23, 0.0, 4.9, 4.9, 4.8], "r²SCAN+rVV10": [-2.44, 0.0, 4.9, 4.9, 4.8], "optB88-vdW": [-1.89, 0.0, 4.9, 4.9, 4.8], "RPBE": [-0.68, 0.0, 4.9, 4.2, 3.4]}, {"step": "Si3H8* → SiH3SiHSiH3* + H*, with no saddle by assumption", "times": "4/3", "note": "Many starts of Si3H8* fell apart as they relaxed on the learned potential PET-MAD, so the simulation lets it split and rejoin with no saddle, beside any path that has one. DFT didn't test that.", "reaction_energy_eV": {"rev-vdW-DF2": -0.62, "r²SCAN+rVV10": -0.6, "optB88-vdW": -0.65, "RPBE": -0.61}}, {"step": "TiCl3* → TiCl2* + Cl*", "rev-vdW-DF2": [-0.17, 0.72, 4.7, 6.1, 7.0], "r²SCAN+rVV10": [-0.11, 0.82, 3.7, 5.2, 6.3], "optB88-vdW": [-0.17, 0.77, 4.2, 5.6, 6.6], "RPBE": [-0.16, 0.88, 3.0, 4.7, 5.8], "bonds_at_the_saddle": "Ti–Cl 3.29 Å", "log10_prefactor": 12.4}, {"step": "SiH3SiHSiH3* → SiH3SiH* + SiH3*", "times": "4/3", "rev-vdW-DF2": [-0.83, 0.06, 12.2, 12.3, 12.4], "r²SCAN+rVV10": [-0.87, 0.05, 12.3, 12.4, 12.4], "optB88-vdW": [-0.72, 0.06, 12.1, 12.2, 12.3], "RPBE": [-0.83, 0.06, 12.1, 12.2, 12.3], "bonds_at_the_saddle": "Si–Si 2.72 Å", "log10_prefactor": 12.8}, {"step": "TiCl2* → TiCl* + Cl*", "rev-vdW-DF2": [0.85, 1.15, 0.5, 2.7, 4.2], "r²SCAN+rVV10": [0.92, 1.27, -0.7, 1.6, 3.3], "optB88-vdW": [0.84, 1.16, 0.4, 2.6, 4.1], "RPBE": [0.79, 1.19, 0.1, 2.3, 3.9], "bonds_at_the_saddle": "Ti–Cl 3.40 Å", "log10_prefactor": 12.8}, {"step": "SiH3SiH* → SiH3* + SiH*", "times": "4/3", "rev-vdW-DF2": [-0.61, 0.08, 11.8, 12.0, 12.1], "r²SCAN+rVV10": [-0.71, 0.09, 11.8, 11.9, 12.0], "optB88-vdW": [-0.67, 0.09, 11.8, 11.9, 12.0], "RPBE": [-0.66, 0.12, 11.4, 11.6, 11.8], "bonds_at_the_saddle": "Si–Si 3.07 Å", "log10_prefactor": 12.7}, {"step": "TiCl* → Ti* + Cl*", "rev-vdW-DF2": [0.63, 0.82, 3.6, 5.2, 6.2], "r²SCAN+rVV10": [0.68, 0.88, 3.0, 4.7, 5.8], "optB88-vdW": [0.6, 0.81, 3.7, 5.2, 6.3], "RPBE": [0.62, 0.87, 3.2, 4.8, 5.9], "bonds_at_the_saddle": "Ti–Cl 5.00 Å", "log10_prefactor": 12.4}, {"step": "SiH3* → SiH2* + H*", "times": "8/3", "rev-vdW-DF2": [-0.07, 0.37, 9.9, 10.6, 11.0], "r²SCAN+rVV10": [-0.07, 0.4, 9.7, 10.3, 10.8], "optB88-vdW": [-0.06, 0.36, 10.0, 10.7, 11.1], "RPBE": [-0.03, 0.41, 9.5, 10.2, 10.7], "bonds_at_the_saddle": "Si–H 2.75 Å", "log10_prefactor": 13.8}, {"step": "SiH2* → SiH* + H*", "times": "8/3", "rev-vdW-DF2": [0.02, 0.31, 10.5, 11.0, 11.4], "r²SCAN+rVV10": [0.13, 0.35, 10.1, 10.7, 11.1], "optB88-vdW": [0.03, 0.34, 10.2, 10.7, 11.2], "RPBE": [0.09, 0.32, 10.4, 10.9, 11.3], "bonds_at_the_saddle": "Si–H 2.15 Å", "log10_prefactor": 13.7}, {"step": "SiH* → Si* + H*", "times": "4", "rev-vdW-DF2": [-0.06, 0.19, 11.5, 11.9, 12.1], "r²SCAN+rVV10": [-0.04, 0.22, 11.2, 11.6, 11.8], "optB88-vdW": [-0.04, 0.22, 11.2, 11.6, 11.8], "RPBE": [-0.04, 0.19, 11.6, 11.9, 12.1], "bonds_at_the_saddle": "Si–H 1.98 Å", "log10_prefactor": 13.5}, {"step": "2 H* → H2*", "times": "16/3", "rev-vdW-DF2": [0.09, 0.53, 7.7, 8.7, 9.4], "r²SCAN+rVV10": [0.08, 0.51, 8.0, 8.9, 9.5], "optB88-vdW": [0.07, 0.58, 7.2, 8.2, 9.0], "RPBE": [0.02, 0.5, 8.0, 8.9, 9.6], "bonds_at_the_saddle": "H–H 1.12 Å", "log10_prefactor": 13.3}, {"step": "H2* → H2(g)", "times": "16/3", "rev-vdW-DF2": [0.39, 0.39, 10.4, 10.9, 11.3], "r²SCAN+rVV10": [0.43, 0.43, 9.9, 10.5, 11.0], "optB88-vdW": [0.38, 0.38, 10.4, 11.0, 11.3], "RPBE": [0.17, 0.17, 12.7, 12.8, 12.9], "log10_prefactor": 14.3}, {"step": "Ti* → Ti(s)", "reaction_energy_eV": {"rev-vdW-DF2": -0.28, "r²SCAN+rVV10": -0.21, "optB88-vdW": -0.27, "RPBE": -0.27}}, {"step": "1/2 Ti(s) + Si* → 1/2 TiSi2(s)", "times": "2", "reaction_energy_eV": {"rev-vdW-DF2": -0.21, "r²SCAN+rVV10": -0.22, "optB88-vdW": -0.13, "RPBE": -0.18}}]}]}, "competing_reactions": {"fastest_steps_of_each_reactant_and_ligand": {"TiCl4*": [{"step": "TiCl4* → TiCl3* + Cl*, with no saddle by assumption", "values": "as above"}, {"step": "TiCl4* → TiCl3* + Cl*", "rev-vdW-DF2": [-1.0, 0.14, 11.3, 11.6, 11.7], "r²SCAN+rVV10": [-1.05, 0.19, 10.7, 11.1, 11.3], "optB88-vdW": [-1.11, 0.08, 11.8, 12.0, 12.1], "RPBE": [-1.45, 0.0, 13.0, 13.1, 13.1], "bonds_at_the_saddle": "Ti–Cl 3.65 Å", "log10_prefactor": 12.8}, {"step": "TiCl4* + Si* → TiCl3* + SiCl*", "rev-vdW-DF2": [0.02, 0.92, 3.0, 4.7, 5.9], "r²SCAN+rVV10": [-0.09, 1.03, 1.8, 3.8, 5.1], "optB88-vdW": [-0.05, 0.89, 3.3, 5.0, 6.2], "RPBE": [-0.54, 0.73, 5.1, 6.4, 7.4], "bonds_at_the_saddle": "Ti–Cl 3.41 Å, Cl–Si 2.55 Å", "log10_prefactor": 12.8}, {"step": "TiCl4* → TiCl4(g)", "rev-vdW-DF2": [3.29, 3.29, -16.9, -11.0, -6.9], "r²SCAN+rVV10": [3.49, 3.49, -19.1, -12.8, -8.4], "optB88-vdW": [3.26, 3.26, -16.6, -10.7, -6.6], "RPBE": [1.53, 1.53, 1.8, 4.4, 6.3], "log10_prefactor": 17.9}], "Si3H8*": [{"step": "Si3H8* → SiH3SiH2SiH2* + H*", "rev-vdW-DF2": [-0.61, 0.12, 13.0, 13.1, 13.1], "r²SCAN+rVV10": [-0.5, 0.28, 11.3, 11.7, 12.0], "optB88-vdW": [-0.65, 0.09, 13.0, 13.1, 13.1], "RPBE": [-0.66, 0.11, 13.0, 13.1, 13.1], "bonds_at_the_saddle": "Si–H 1.93 Å", "log10_prefactor": 14.1}, {"step": "Si3H8* → SiH3SiHSiH3* + H*, with no saddle by assumption", "values": "as above"}, {"step": "Si3H8* → SiH3SiHSiH3* + H*", "rev-vdW-DF2": [-0.62, 0.12, 12.1, 12.3, 12.5], "r²SCAN+rVV10": [-0.6, 0.14, 11.9, 12.1, 12.3], "optB88-vdW": [-0.65, 0.11, 12.2, 12.4, 12.6], "RPBE": [-0.61, 0.12, 12.1, 12.3, 12.5], "bonds_at_the_saddle": "Si–H 2.16 Å", "log10_prefactor": 13.4}, {"step": "Si3H8* → Si3H8(g)", "rev-vdW-DF2": [2.23, 2.23, -4.1, 0.1, 3.0], "r²SCAN+rVV10": [2.44, 2.44, -6.4, -1.8, 1.4], "optB88-vdW": [1.89, 1.89, -0.5, 3.1, 5.5], "RPBE": [0.68, 0.68, 12.4, 13.1, 13.1], "log10_prefactor": 19.7}]}, "the_precursor_alone": {"about": "One dose and purge of the precursor on the clean face at 400 °C, in rev-vdW-DF2's simulation.", "gases_given_off_less_taken_up_per_nm2": {"TiCl4(g)": -7.8, "TiCl3(g)": 5.0, "SiCl2(g)": 0.12}, "left_on_each_nm2": {"SiCl2*": 3.3, "TiCl3*": 3.0, "Si*": 1.6, "Cl*": 0.064}, "doubt": "For its gases to leave at 400 °C, the model's crowding has to weaken their binding: TiCl3's by at least 1.8 eV. On a real face they may stay, or react in another way.", "one_of_its_routes": "1/2 TiSi2(s) + TiCl4(g) → 1/2 TiSi(s) + TiCl3(g) + 1/2 SiCl2*", "steps": [{"step": "TiCl4(g) → TiCl4*", "values": "as above"}, {"step": "TiCl4* → TiCl3* + Cl*, with no saddle by assumption", "values": "as above"}, {"step": "TiCl3* → TiCl3(g)", "rev-vdW-DF2": [4.41, 4.41, -28.2, -20.2, -14.6], "r²SCAN+rVV10": [4.48, 4.48, -29.0, -20.9, -15.2], "optB88-vdW": [4.41, 4.41, -28.2, -20.2, -14.7], "RPBE": [3.15, 3.15, -14.9, -9.2, -5.3], "log10_prefactor": 18.5}, {"step": "TiSi2(s) → TiSi(s) + Si*", "times": "1/2", "reaction_energy_eV": {"rev-vdW-DF2": -0.51, "r²SCAN+rVV10": -0.6, "optB88-vdW": -0.61, "RPBE": -0.53}}, {"step": "Cl* + Si* → SiCl*", "times": "1/2", "values": "as above"}, {"step": "SiCl* + Cl* → SiCl2*", "times": "1/2", "values": "as above"}]}, "by_thermodynamics": {"about": "Each reactant's most favourable overall reaction by itself or with the film, whatever its rate, among the calculated solids and this network's gases, by rev-vdW-DF2's free energy at 300 °C.", "TiCl4": "none", "Si3H8": {"reaction": "Si3H8(g) → 3 Si(s) + 4 H2(g)", "electronic energy, and free energy at 200, 300 and 400 °C with each gas at 1 bar, in eV": {"rev-vdW-DF2": [-0.87, -2.29, -2.55, -2.82], "r²SCAN+rVV10": [-0.72, -2.15, -2.41, -2.68], "optB88-vdW": [-0.78, -2.2, -2.47, -2.74], "RPBE": [-0.21, -1.63, -1.89, -2.16]}, "agreement": "The functionals agree on the sign at 300 °C, where they differ by up to 0.66 eV, or 28% of its mean size."}}, "decomposition_in_the_gas": {"method": "Single points in Gaussian bases in our DFT code, on PBE0-D3(BJ) structures, for the single steps that a search with the learned potential OrbMol-v2 found likeliest. Saddles have transition-state theory's rates, and bonds that break without one a ceiling, from rejoining at every collision. The rates are for 10 Pa of the vapour in 100 Pa of N2, and are forward ones alone, so less is lost where the products rejoin. Surfaces, chains and routes of several steps aren't counted, and can be far faster. Against 5 measured rates of silanes' and aluminium alkyls' eliminations at high pressure, the rates were off by a mean factor of 18.1 in ωB97M-V, 19.8 in PBE0-D3(BJ) and 86.0 in r²SCAN-D4. As free-energy barriers, in ωB97M-V, 8 differences between them of over 0.2 eV (0.68 on average) were 29% off, and 100% had the right sign. So ωB97M-V missed our pass mark (tenfold, with differences under 50% off and 85% right in sign). No transition metal's rate was checked, nor the slowing at low pressure. These rates aren't in the simulation.", "TiCl4": {"fastest_at_400_°C": "TiCl4 → TiCl3 + Cl", "log10 of a ceiling on the calculated channels' forward rate per second at 200, 300 and 400 °C": {"ωB97M-V": [-22.1, -15.8, -11.4], "PBE0-D3(BJ)": [-23.9, -17.2, -12.6], "r²SCAN-D4": [-27.6, -20.2, -15.1], "ωB97M(2)": [-24.8, -17.9, -13.2], "CCSD(T)": [-24.4, -17.6, -13.0]}}, "Si3H8": {"fastest_at_400_°C": "Si3H8 → SiH3SiH + SiH4", "log10 of a ceiling on the calculated channels' forward rate per second at 200, 300 and 400 °C": {"ωB97M-V": [-6.4, -2.3, 0.6], "PBE0-D3(BJ)": [-8.8, -4.2, -1.2], "r²SCAN-D4": [-8.9, -4.2, -1.1], "ωB97M(2)": [-6.9, -2.7, 0.2], "CCSD(T)": [-7.0, -2.7, 0.2]}}}}, "simulated_growth": {"about": "Simulated every 25 °C. Growth is the metal's atoms a nm² in the last cycle, and counts from 0.15. It's unlimited, as in chemical vapour deposition, if it's over 30 or if a dose of the precursor by itself still deposits over a quarter as much after 200 to 1,900 s of it, on the shared steps, which lack any traps or routes that this cycle's add. That deposit may then still be changing, by tenfold or more. What one reactant deposits otherwise is named at about that share, and etching is a net loss of the metal. Such rates assume an endless supply of gas. Self-limited growth needn't be saturated, since the cycle may clear the residues that stop a reactant by itself. A window is where growth is self-limited, the metal's share of the deposit is within 9 at.% of the film's, the precursor doesn't go on depositing with its residues, and no foreign solid is named. One is named only if it's favoured at the end of every dose (in unlimited growth, of the precursor's), among the elements and the incomplete set of compounds, nearly all binary, that were calculated. The face also has to hold over one atom a nm² of each of its foreign elements, even if only in whole ligands, so a solid may be favoured within a window too. Of several, the one that gains most for each of its atoms is named, though another may be more stable. All four functionals put every checked deposition from a halide, a carbonyl or RuO4 too far uphill, by about half of its enthalpy's mean size, so a lack of growth, or etching, may be false even where they agree.", "doubt": "Whether the film grows up to 400 °C in rev-vdW-DF2 is reversed if a metal atom can join or leave the film with one halogen, as at a kink. Whether rev-vdW-DF2 has a window rests on which adsorbates are assumed to crowd each other.", "rev-vdW-DF2": {"outcomes": {"50 to 425 °C": "no growth of TiSi2", "450 °C": "self-limited growth", "475 °C": "no growth of TiSi2", "500 °C": "self-limited growth", "525 °C": "self-limited growth; a dose converts or removes nearly all of the main solid within reach, so the amounts may depend on that assumed depth", "550 to 650 °C": "etching; a dose converts or removes nearly all of the main solid within reach, so the amounts may depend on that assumed depth"}, "°C": [100, 150, 200, 250, 300, 350, 400], "Ti in a cycle": [0, 0, 0, 0, 0, 0, 0.023], "Si in a cycle": [0, 0, 0, 0, 0, 0, 0.045], "Ti from the precursor alone": [0, 0, 0, 0, 0, -0.06, "etches all within reach"], "at_400_°C_where_the_cycles_give_no_growth": {"left_on_each_nm2": {"Si*": 14, "TiCl3*": 2.8, "TiCl2*": 0.16, "Cl*": 0.16}, "most_limiting_step": "TiCl* → Ti* + Cl*, in the dose and purge of Si3H8. Its barrier on the bare face is 0.82 eV. Made ten times faster both ways, it raises the growth a few cycles later from 0.023 to 0.11, the most of 21 tried that pile up no residue. Over the last 20 of 200 more cycles the mean growth is 0.11 with that haste, and 0.023 without. It makes a bare adatom, which real growth may not need."}}, "r²SCAN+rVV10": {"outcomes": {"50 to 450 °C": "no growth of TiSi2", "475 °C": "etching", "500 to 650 °C": "etching; a dose converts or removes nearly all of the main solid within reach, so the amounts may depend on that assumed depth"}, "°C": [100, 150, 200, 250, 300, 350, 400], "Ti in a cycle": [0, 0, 0, 0, 0, 0, 0], "Si in a cycle": [0, 0, 0, 0, 0, 0, 0], "Ti from the precursor alone": [0, 0, 0, 0, 0, -0.014, "etches all within reach"], "at_400_°C_where_the_cycles_give_no_growth": {"left_on_each_nm2": {"Si*": 14, "TiCl3*": 2.9, "Cl*": 0.21}, "most_limiting_step": "TiCl* → Ti* + Cl*, in the dose and purge of Si3H8. Its barrier on the bare face is 0.88 eV. Made ten times faster both ways, it raises the growth a few cycles later from 2e-05 to 0.00019, the most of 26 tried that pile up no residue. Over the last 20 of 200 more cycles the mean growth is 0.00019 with that haste, and 2e-05 without. It makes a bare adatom, which real growth may not need."}}, "optB88-vdW": {"outcomes": {"50 to 425 °C": "no growth of TiSi2", "450 °C": "etching", "475 to 650 °C": "etching; a dose converts or removes nearly all of the main solid within reach, so the amounts may depend on that assumed depth"}, "°C": [100, 150, 200, 250, 300, 350, 400], "Ti in a cycle": [0, 0, 0, 0, 0, 0, 0], "Si in a cycle": [0, 0, 0, 0, 0, 0, -0.0054], "Ti from the precursor alone": [0, 0, 0, 0, 0, -0.11, "etches all within reach"], "at_400_°C_where_the_cycles_give_no_growth": {"left_on_each_nm2": {"Si*": 14, "TiCl3*": 2.8, "Cl*": 0.15, "TiCl2*": 0.12}, "most_limiting_step": "SiCl2* → SiCl2(g), in the dose and purge of TiCl4. Its barrier on the bare face is 3.34 eV. Made ten times faster both ways, it raises the growth a few cycles later from -0.0027 to 0.019, the most of 20 tried that pile up no residue. Over the last 20 of 200 more cycles the mean growth is 0.019 with that haste, and -0.0027 without."}}, "RPBE": {"outcomes": {"50 to 325 °C": "no growth of TiSi2", "400 to 650 °C": "etching; a dose converts or removes nearly all of the main solid within reach, so the amounts may depend on that assumed depth"}, "°C": [100, 150, 200, 250, 300, 350, 400], "Ti in a cycle": [0, 0, 0, 0, 0, 0.21, -0.27], "Si in a cycle": [0, 0, 0, 0, 0, 0.43, -0.55], "Ti from the precursor alone": [0, 0, 0, -0.01, "etches all within reach", "etches all within reach", "etches all within reach"], "at_325_°C_where_the_cycles_give_no_growth": {"left_on_each_nm2": {"Si*": 14, "TiCl3*": 1.9, "TiCl2*": 0.73, "Cl*": 0.44}, "most_limiting_step": "TiCl* → Ti* + Cl*, in the dose and purge of Si3H8. Its barrier on the bare face is 0.87 eV. Made ten times faster both ways, it raises the growth a few cycles later from 0.02 to 0.14, the most of 18 tried that pile up no residue. Over the last 20 of 200 more cycles the mean growth is 0.14 with that haste, and 0.02 without. It makes a bare adatom, which real growth may not need."}}}, "one_simulated_cycle": {"about": "Cycle 5 of rev-vdW-DF2's simulation at 450 °C, on each nm². Only the largest amounts are given.", "doses": [{"dose": "TiCl4", "gases_given_off_less_taken_up": {"TiCl4(g)": -11, "TiCl3(g)": 10, "SiCl2(g)": 4.3}, "left_after_its_purge": {"Si*": 8.8, "TiCl3*": 2.9, "SiCl2*": 1.2, "Cl*": 0.13}, "change_in_solids": {"TiSi2(s)": -0.28, "TiSi(s)": 0.066}}, {"dose": "Si3H8", "gases_given_off_less_taken_up": {"H2(g)": 7.2, "Si3H8(g)": -1.9, "SiCl2(g)": 1.0, "HCl(g)": 0.72, "TiCl4(g)": 0.17}, "left_after_its_purge": {"Si*": 14, "TiCl3*": 2.3, "Cl*": 0.78, "TiCl2*": 0.15}, "change_in_solids": {"TiSi2(s)": 0.47, "TiSi(s)": -0.066}}]}, "simulated_window_up_to_400_°C": {"rev-vdW-DF2": "none", "r²SCAN+rVV10": "none", "optB88-vdW": "none", "RPBE": "350 to 375 °C", "agreement": "The functionals disagree on whether there is one.", "rev-vdW-DF2, if every adsorbate crowds every other": "400 °C", "rev-vdW-DF2, if the steps whose tops weren't found have no barrier": "none", "rev-vdW-DF2, if a metal atom can join or leave the film with one halogen, as at a kink": "350 to 400 °C"}}